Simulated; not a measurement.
{"material": "amorphous Ga₀.₈La₀.₂O₀.₉₁N₀.₃₉ on GaN", "family": "amorphous insulators on GaN and silicon carbide", "design": {"channel": "GaN", "host": "Ga", "guest": "La", "share": 0.2, "nitrogen": 0.3}, "what": "one periodic stack of amorphous Ga₀.₈La₀.₂O₀.₉₁N₀.₃₉ and GaN(0001), with two interfaces", "formula": "Ga164La11H18N143O57", "method": "Quenched from the melt with the learned potential PET-MAD, and partly relaxed in r²SCAN with the channel's inner planes held. The barriers use this stack's line-up, HSE06 edges for the channel, and dielectric-dependent PBE0 edges for the vibrating glass. The channel is two mirrored halves, whose backs are capped with hydrogen and face each other across a gap.", "check_against_measurements": {"summary": "Barriers for holes were compared with 18 photoemission values from three groups, mostly of simple oxides on GaN. A change of insulator within one group's values was 0.63 eV off, against 1.03 eV for predicting no change, but among the metal oxides alone it was hardly better than predicting no change. Barriers for electrons failed the same check (1.6 eV off, no better than no change), and oxynitrides, the interface's own dipole and the other properties are unchecked.", "properties": {"barrier for holes": {"bar": "missed, with an error in a change of 0.63 eV, where 0.5 was allowed and predicting no change gives 1.03", "least_change_taken_as_resolved": "0.65 eV"}}, "failed": {"barrier for electrons": "an error in a change of 1.63 eV, against a bar of 0.50 and 1.60 for predicting no change"}}, "known_limit": "Against 12 measured cases on GaN and SiC, ten of this method's conduction edges were within about 0.8 eV, as often high as low. MgO's was about 3 eV too low, and that of an oxide of Al and Ti 1.5 eV too high. So a change in the barrier for electrons between insulators was no better than predicting none.", "caveats": ["By our own rule, a cell is partly crystallised if its cations' strongest Bragg peak is over half a perfect crystal's. Glassy ones have 0.15 to 0.4 of it, and some lie between.", "The hybrid's gaps of these glasses can miss those of real films by about 2 eV either way. Silica's is 9.9 eV against a measured 8.9 (Afanas'ev and Stesmans, 2000), and MgO's barriers on GaN are 2.3 eV for holes and 0.1 for electrons, against a measured 1.2 and 2.8 (Supardan and colleagues, 2019)."], "against_photoemission": "This very pair wasn't compared. In the check's Ga₂O₃ on GaN, the insulator's conduction edge over the channel's valence edge is 0.38 eV below one group's measured value, and the barrier for holes is within 0.1 eV of one group's measured value. Nitrogen moves the valence edge, and this design may miss by another amount.", "quench_ps": 13.8, "partly_crystallised": false, "strongest_bragg_peak_of_the_cations": 0.179, "barriers_ev": {"electrons": 1.011, "holes": -0.562}, "r2scan_gap_at_one_k_point_ev": 1.074, "largest_force_left_ev_angstrom": 0.07, "structure_from_learned_potential": {"lattice_angstrom": [[9.567, 5.524, 0.0], [-9.567, 5.524, 0.0], [0.0, 0.0, 47.65]], "sites_fractional": [["Ga", 0.0005, 0.5017, 0.5868], ["Ga", 0.1664, 0.8341, 0.5893], ["Ga", 0.0018, 0.9999, 0.5869], ["Ga", 0.1667, 0.3348, 0.5903], ["Ga", 0.3376, 0.6696, 0.5895], ["Ga", 0.3353, 0.166, 0.5893], ["Ga", 0.498, 0.4987, 0.5859], ["Ga", 0.6666, 0.8358, 0.5881], ["Ga", 0.4977, 0.9985, 0.5872], ["Ga", 0.6665, 0.334, 0.5894], ["Ga", 0.8331, 0.6661, 0.5871], ["Ga", 0.8334, 0.1678, 0.586], ["N", 0.1693, 0.6691, 0.5758], ["N", 0.3305, 0.9992, 0.575], ["N", 0.1687, 0.1694, 0.5763], ["N", 0.3299, 0.5003, 0.5755], ["N", 0.5013, 0.8332, 0.5747], ["N", 0.4995, 0.3315, 0.575], ["N", 0.6676, 0.669, 0.5749], ["N", 0.834, 0.9997, 0.5747], ["N", 0.6653, 0.1665, 0.5753], ["N", 0.834, 0.5008, 0.5748], ["N", 0.0008, 0.8325, 0.575], ["N", 0.002, 0.3354, 0.575], ["Ga", 0.1677, 0.6676, 0.5345], ["Ga", 0.3325, 0.9999, 0.5342], ["Ga", 0.1677, 0.1678, 0.5346], ["Ga", 0.332, 0.5001, 0.5343], ["Ga", 0.4999, 0.8329, 0.5339], ["Ga", 0.5, 0.3324, 0.5341], ["Ga", 0.667, 0.6674, 0.5338], ["Ga", 0.8331, 0.9994, 0.5337], ["Ga", 0.6662, 0.1669, 0.5341], ["Ga", 0.8331, 0.4998, 0.5339], ["Ga", 0.0006, 0.833, 0.5339], ["Ga", 0.0012, 0.3339, 0.5339], ["N", 0.0, 0.5, 0.5209], ["N", 0.1667, 0.8333, 0.5209], ["N", 0.0, 0.0, 0.5209], ["N", 0.1667, 0.3333, 0.5209], ["N", 0.3333, 0.6667, 0.5209], ["N", 0.3333, 0.1667, 0.5209], ["N", 0.5, 0.5, 0.5209], ["N", 0.6667, 0.8333, 0.5209], ["N", 0.5, 0.0, 0.5209], ["N", 0.6667, 0.3333, 0.5209], ["N", 0.8333, 0.6667, 0.5209], ["N", 0.8333, 0.1667, 0.5209], ["Ga", 0.0, 0.5, 0.4798], ["Ga", 0.1667, 0.8333, 0.4798], ["Ga", 0.0, 0.0, 0.4798], ["Ga", 0.1667, 0.3333, 0.4798], ["Ga", 0.3333, 0.6667, 0.4798], ["Ga", 0.3333, 0.1667, 0.4798], ["Ga", 0.5, 0.5, 0.4798], ["Ga", 0.6667, 0.8333, 0.4798], ["Ga", 0.5, 0.0, 0.4798], ["Ga", 0.6667, 0.3333, 0.4798], ["Ga", 0.8333, 0.6667, 0.4798], ["Ga", 0.8333, 0.1667, 0.4798], ["N", 0.1667, 0.6667, 0.4664], ["N", 0.3333, 1.0, 0.4664], ["N", 0.1667, 0.1667, 0.4664], ["N", 0.3333, 0.5, 0.4664], ["N", 0.5, 0.8333, 0.4664], ["N", 0.5, 0.3333, 0.4664], ["N", 0.6667, 0.6667, 0.4664], ["N", 0.8333, 1.0, 0.4664], ["N", 0.6667, 0.1667, 0.4664], ["N", 0.8333, 0.5, 0.4664], ["N", 0.0, 0.8333, 0.4664], ["N", 1.0, 0.3333, 0.4664], ["Ga", 0.1667, 0.6667, 0.4253], ["Ga", 0.3333, 1.0, 0.4253], ["Ga", 0.1667, 0.1667, 0.4253], ["Ga", 0.3333, 0.5, 0.4253], ["Ga", 0.5, 0.8333, 0.4253], ["Ga", 0.5, 0.3333, 0.4253], ["Ga", 0.6667, 0.6667, 0.4253], ["Ga", 0.8333, 1.0, 0.4253], ["Ga", 0.6667, 0.1667, 0.4253], ["Ga", 0.8333, 0.5, 0.4253], ["Ga", 0.0, 0.8333, 0.4253], ["Ga", 1.0, 0.3333, 0.4253], ["N", 0.0, 0.5, 0.4119], ["N", 0.1667, 0.8333, 0.4119], ["N", 0.0, 0.0, 0.4119], ["N", 0.1667, 0.3333, 0.4119], ["N", 0.3333, 0.6667, 0.4119], ["N", 0.3333, 0.1667, 0.4119], ["N", 0.5, 0.5, 0.4119], ["N", 0.6667, 0.8333, 0.4119], ["N", 0.5, 0.0, 0.4119], ["N", 0.6667, 0.3333, 0.4119], ["N", 0.8333, 0.6667, 0.4119], ["N", 0.8333, 0.1667, 0.4119], ["Ga", 0.0, 0.5, 0.3708], ["Ga", 0.1667, 0.8333, 0.3708], ["Ga", 0.0, 0.0, 0.3708], ["Ga", 0.1667, 0.3333, 0.3708], ["Ga", 0.3333, 0.6667, 0.3708], ["Ga", 0.3333, 0.1667, 0.3708], ["Ga", 0.5, 0.5, 0.3708], ["Ga", 0.6667, 0.8333, 0.3708], ["Ga", 0.5, 0.0, 0.3708], ["Ga", 0.6667, 0.3333, 0.3708], ["Ga", 0.8333, 0.6667, 0.3708], ["Ga", 0.8333, 0.1667, 0.3708], ["N", 0.1667, 0.6667, 0.3574], ["N", 0.3333, 1.0, 0.3574], ["N", 0.1667, 0.1667, 0.3574], ["N", 0.3333, 0.5, 0.3574], ["N", 0.5, 0.8333, 0.3574], ["N", 0.5, 0.3333, 0.3574], ["N", 0.6667, 0.6667, 0.3574], ["N", 0.8333, 1.0, 0.3574], ["N", 0.6667, 0.1667, 0.3574], ["N", 0.8333, 0.5, 0.3574], ["N", 0.0, 0.8333, 0.3574], ["N", 1.0, 0.3333, 0.3574], ["H", 0.3333, 1.0, 0.336], ["H", 0.1667, 0.1667, 0.336], ["H", 0.3333, 0.5, 0.336], ["H", 0.5, 0.8333, 0.336], ["H", 0.6667, 0.6667, 0.336], ["H", 0.6667, 0.1667, 0.336], ["H", 0.8333, 0.5, 0.336], ["H", 0.0, 0.8333, 0.336], ["H", 1.0, 0.3333, 0.336], ["Ga", 0.9951, 0.5002, 0.0004], ["Ga", 0.1661, 0.8311, 0.9986], ["Ga", 0.0074, 0.9999, 0.0008], ["Ga", 0.1676, 0.3337, 0.0008], ["Ga", 0.3319, 0.6706, 0.001], ["Ga", 0.3318, 0.17, 0.9953], ["Ga", 0.5009, 0.503, 0.0055], ["Ga", 0.6643, 0.8378, 0.0011], ["Ga", 0.5003, 0.0061, 0.001], ["Ga", 0.672, 0.3346, 0.9977], ["Ga", 0.8302, 0.6672, 0.0023], ["Ga", 0.8389, 0.1674, 0.0019], ["N", 0.1639, 0.6664, 0.0136], ["N", 0.3304, 0.0034, 0.0119], ["N", 0.1717, 0.1682, 0.0139], ["N", 0.3344, 0.5042, 0.0133], ["N", 0.4977, 0.8377, 0.0142], ["N", 0.5012, 0.3337, 0.0111], ["N", 0.664, 0.671, 0.0146], ["N", 0.8374, 0.9988, 0.0134], ["N", 0.6701, 0.1691, 0.0134], ["N", 0.8287, 0.4993, 0.0144], ["N", 0.0011, 0.8313, 0.0135], ["N", 0.003, 0.3376, 0.0143], ["Ga", 0.1657, 0.6669, 0.0545], ["Ga", 0.3321, 0.0005, 0.0536], ["Ga", 0.1681, 0.1667, 0.0544], ["Ga", 0.3322, 0.5005, 0.0552], ["Ga", 0.4996, 0.8341, 0.0549], ["Ga", 0.4999, 0.331, 0.0541], ["Ga", 0.6674, 0.6682, 0.0557], ["Ga", 0.8344, 0.0, 0.0547], ["Ga", 0.6672, 0.1673, 0.0545], ["Ga", 0.8326, 0.499, 0.0548], ["Ga", 0.001, 0.8334, 0.0546], ["Ga", 0.0006, 0.3344, 0.0549], ["N", 0.0, 0.5, 0.0679], ["N", 0.1667, 0.8333, 0.0679], ["N", 0.0, 0.0, 0.0679], ["N", 0.1667, 0.3333, 0.0679], ["N", 0.3333, 0.6667, 0.0679], ["N", 0.3333, 0.1667, 0.0679], ["N", 0.5, 0.5, 0.0679], ["N", 0.6667, 0.8333, 0.0679], ["N", 0.5, 0.0, 0.0679], ["N", 0.6667, 0.3333, 0.0679], ["N", 0.8333, 0.6667, 0.0679], ["N", 0.8333, 0.1667, 0.0679], ["Ga", 0.0, 0.5, 0.109], ["Ga", 0.1667, 0.8333, 0.109], ["Ga", 0.0, 0.0, 0.109], ["Ga", 0.1667, 0.3333, 0.109], ["Ga", 0.3333, 0.6667, 0.109], ["Ga", 0.3333, 0.1667, 0.109], ["Ga", 0.5, 0.5, 0.109], ["Ga", 0.6667, 0.8333, 0.109], ["Ga", 0.5, 0.0, 0.109], ["Ga", 0.6667, 0.3333, 0.109], ["Ga", 0.8333, 0.6667, 0.109], ["Ga", 0.8333, 0.1667, 0.109], ["N", 0.1667, 0.6667, 0.1224], ["N", 0.3333, 1.0, 0.1224], ["N", 0.1667, 0.1667, 0.1224], ["N", 0.3333, 0.5, 0.1224], ["N", 0.5, 0.8333, 0.1224], ["N", 0.5, 0.3333, 0.1224], ["N", 0.6667, 0.6667, 0.1224], ["N", 0.8333, 1.0, 0.1224], ["N", 0.6667, 0.1667, 0.1224], ["N", 0.8333, 0.5, 0.1224], ["N", 0.0, 0.8333, 0.1224], ["N", 1.0, 0.3333, 0.1224], ["Ga", 0.1667, 0.6667, 0.1635], ["Ga", 0.3333, 1.0, 0.1635], ["Ga", 0.1667, 0.1667, 0.1635], ["Ga", 0.3333, 0.5, 0.1635], ["Ga", 0.5, 0.8333, 0.1635], ["Ga", 0.5, 0.3333, 0.1635], ["Ga", 0.6667, 0.6667, 0.1635], ["Ga", 0.8333, 1.0, 0.1635], ["Ga", 0.6667, 0.1667, 0.1635], ["Ga", 0.8333, 0.5, 0.1635], ["Ga", 0.0, 0.8333, 0.1635], ["Ga", 1.0, 0.3333, 0.1635], ["N", 0.0, 0.5, 0.1769], ["N", 0.1667, 0.8333, 0.1769], ["N", 0.0, 0.0, 0.1769], ["N", 0.1667, 0.3333, 0.1769], ["N", 0.3333, 0.6667, 0.1769], ["N", 0.3333, 0.1667, 0.1769], ["N", 0.5, 0.5, 0.1769], ["N", 0.6667, 0.8333, 0.1769], ["N", 0.5, 0.0, 0.1769], ["N", 0.6667, 0.3333, 0.1769], ["N", 0.8333, 0.6667, 0.1769], ["N", 0.8333, 0.1667, 0.1769], ["Ga", 0.0, 0.5, 0.218], ["Ga", 0.1667, 0.8333, 0.218], ["Ga", 0.0, 0.0, 0.218], ["Ga", 0.1667, 0.3333, 0.218], ["Ga", 0.3333, 0.6667, 0.218], ["Ga", 0.3333, 0.1667, 0.218], ["Ga", 0.5, 0.5, 0.218], ["Ga", 0.6667, 0.8333, 0.218], ["Ga", 0.5, 0.0, 0.218], ["Ga", 0.6667, 0.3333, 0.218], ["Ga", 0.8333, 0.6667, 0.218], ["Ga", 0.8333, 0.1667, 0.218], ["N", 0.1667, 0.6667, 0.2315], ["N", 0.3333, 1.0, 0.2315], ["N", 0.1667, 0.1667, 0.2315], ["N", 0.3333, 0.5, 0.2315], ["N", 0.5, 0.8333, 0.2315], ["N", 0.5, 0.3333, 0.2315], ["N", 0.6667, 0.6667, 0.2315], ["N", 0.8333, 1.0, 0.2315], ["N", 0.6667, 0.1667, 0.2315], ["N", 0.8333, 0.5, 0.2315], ["N", 0.0, 0.8333, 0.2315], ["N", 1.0, 0.3333, 0.2315], ["H", 0.3333, 1.0, 0.2529], ["H", 0.1667, 0.1667, 0.2529], ["H", 0.3333, 0.5, 0.2529], ["H", 0.5, 0.8333, 0.2529], ["H", 0.6667, 0.6667, 0.2529], ["H", 0.6667, 0.1667, 0.2529], ["H", 0.8333, 0.5, 0.2529], ["H", 0.0, 0.8333, 0.2529], ["H", 1.0, 0.3333, 0.2529], ["Ga", 0.5567, 0.3602, 0.7191], ["Ga", 0.3965, 0.1819, 0.7704], ["Ga", 0.7563, 0.6997, 0.8498], ["O", 0.2731, 0.8059, 0.7297], ["N", 0.1557, 0.8283, 0.631], ["O", 0.7823, 0.2799, 0.779], ["N", 0.7143, 0.4882, 0.7404], ["O", 0.2471, 0.2189, 0.7565], ["O", 0.0039, 0.0284, 0.7244], ["O", 0.5042, 0.0154, 0.9614], ["N", 0.1716, 0.5644, 0.9106], ["O", 0.5012, 0.5112, 0.624], ["N", 0.6876, 0.0854, 0.7222], ["Ga", 0.1823, 0.9845, 0.9413], ["Ga", 0.8113, 0.1767, 0.7534], ["Ga", 0.5013, 0.4357, 0.813], ["Ga", 0.8577, 0.3159, 0.9447], ["N", 0.3308, 0.3396, 0.833], ["O", 0.9856, 0.7826, 0.736], ["O", 0.1741, 0.7513, 0.8651], ["Ga", 0.0946, 0.8648, 0.869], ["N", 0.9139, 0.3362, 0.677], ["Ga", 0.5475, 0.6447, 0.6999], ["La", 0.3983, 0.8047, 0.8631], ["Ga", 0.3235, 0.3248, 0.9322], ["O", 0.4385, 0.5196, 0.936], ["O", 0.6138, 0.5123, 0.8464], ["O", 0.4667, 0.9723, 0.6252], ["Ga", 0.0791, 0.1668, 0.696], ["O", 0.2162, 0.1345, 0.6827], ["O", 0.3425, 0.6921, 0.6288], ["O", 0.8723, 0.1764, 0.9634], ["O", 0.5363, 0.134, 0.9053], ["N", 0.4662, 0.4741, 0.7218], ["Ga", 0.0485, 0.0679, 0.8978], ["Ga", 0.8433, 0.0048, 0.6404], ["Ga", 0.7993, 0.1461, 0.6885], ["La", 0.3554, 0.3404, 0.6588], ["O", 0.3905, 0.5634, 0.8779], ["O", 0.6886, 0.355, 0.6267], ["O", 0.2908, 0.9885, 0.7725], ["Ga", 0.3313, 0.9974, 0.6445], ["N", 0.1562, 0.98, 0.9019], ["O", 0.6378, 0.8361, 0.9631], ["N", 0.4915, 0.8292, 0.7706], ["O", 0.8641, 0.168, 0.6244], ["Ga", 0.6545, 0.6661, 0.6387], ["O", 0.7924, 0.6545, 0.9647], ["N", 0.6695, 0.8424, 0.6302], ["O", 0.7758, 0.0, 0.7669], ["O", 0.4553, 0.1782, 0.7329], ["Ga", 0.8178, 0.9449, 0.8001], ["Ga", 0.6289, 0.8939, 0.7426], ["O", 0.4777, 0.7945, 0.9125], ["N", 0.5584, 0.5884, 0.7876], ["O", 0.182, 0.0157, 0.8422], ["O", 0.9861, 0.9793, 0.6263], ["O", 0.7178, 0.8298, 0.8308], ["O", 0.891, 0.0128, 0.9202], ["O", 0.3421, 0.6289, 0.8232], ["O", 0.1888, 0.7121, 0.7877], ["N", 0.9331, 0.7274, 0.8493], ["Ga", 0.4267, 0.6493, 0.7875], ["O", 0.8278, 0.6764, 0.6274], ["O", 0.6387, 0.0446, 0.6675], ["N", 0.8992, 0.5722, 0.7862], ["O", 0.4506, 0.3451, 0.8996], ["O", 0.7139, 0.2955, 0.8567], ["La", 0.7563, 0.7801, 0.9284], ["Ga", 0.0755, 0.37, 0.8979], ["Ga", 0.5288, 0.5126, 0.8816], ["La", 0.6449, 0.145, 0.8198], ["O", 0.1613, 0.8195, 0.9582], ["O", 0.1612, 0.3387, 0.6302], ["Ga", 0.5425, 0.0991, 0.6964], ["La", 0.3951, 0.1648, 0.8664], ["Ga", 0.3325, 0.8411, 0.7667], ["O", 0.1763, 0.3155, 0.9633], ["O", 0.4398, 0.0095, 0.8413], ["N", 0.5395, 0.2985, 0.7955], ["N", 0.6899, 0.3285, 0.9569], ["Ga", 0.1729, 0.6666, 0.6415], ["O", 0.6739, 0.6992, 0.8846], ["O", 0.3254, 0.6972, 0.9624], ["N", 0.6871, 0.7665, 0.7264], ["O", 0.3404, 0.156, 0.6284], ["O", 0.0032, 0.2503, 0.7579], ["O", 0.1604, 0.6262, 0.6798], ["O", 0.583, 0.2849, 0.6858], ["Ga", 0.7206, 0.4151, 0.7789], ["N", 0.1438, 0.2524, 0.9116], ["O", 0.0157, 0.5034, 0.6269], ["Ga", 0.3218, 0.7776, 0.6955], ["Ga", 0.0185, 0.1595, 0.9461], ["O", 0.6573, 0.016, 0.8711], ["Ga", 0.2859, 0.4731, 0.846], ["Ga", 0.5245, 0.8693, 0.6483], ["O", 0.0388, 0.0062, 0.962], ["Ga", 0.4938, 0.855, 0.9482], ["N", 0.0001, 0.9885, 0.7911], ["Ga", 0.8769, 0.8347, 0.715], ["Ga", 0.0649, 0.4496, 0.7024], ["O", 0.0973, 0.3893, 0.8572], ["Ga", 0.9981, 0.333, 0.6427], ["O", 0.9558, 0.02, 0.8645], ["Ga", 0.5184, 0.1793, 0.9416], ["O", 0.4678, 0.7471, 0.6832], ["La", 0.9404, 0.5343, 0.8733], ["N", 0.3436, 0.1695, 0.9533], ["N", 0.9754, 0.5053, 0.9607], ["O", 0.6223, 0.5805, 0.6728], ["Ga", 0.146, 0.6385, 0.9443], ["O", 0.9376, 0.8056, 0.6804], ["La", 0.0983, 0.1648, 0.8286], ["Ga", 0.7085, 0.1899, 0.8882], ["N", 0.3619, 0.9602, 0.682], ["La", 0.2134, 0.9819, 0.7202], ["La", 0.786, 0.467, 0.6629], ["Ga", 0.9944, 0.8332, 0.6444], ["Ga", 0.7848, 0.9867, 0.8555], ["Ga", 0.3551, 0.6, 0.9162], ["N", 0.8802, 0.3073, 0.906], ["O", 0.2744, 0.5103, 0.7647], ["La", 0.0592, 0.4757, 0.7833], ["Ga", 0.6209, 0.5922, 0.7516], ["O", 0.8397, 0.1, 0.8223], ["N", 0.1726, 0.3592, 0.704], ["Ga", 0.8186, 0.5255, 0.9458], ["O", 0.0045, 0.5015, 0.7337], ["La", 0.0677, 0.816, 0.8047], ["Ga", 0.0454, 0.1078, 0.7608], ["Ga", 0.9163, 0.6001, 0.746], ["O", 0.9077, 0.0682, 0.6763], ["O", 0.8486, 0.5939, 0.9104], ["Ga", 0.2834, 0.395, 0.738]]}, "structure_after_r2scan": {"lattice_angstrom": [[9.567, 5.524, 0.0], [-9.567, 5.524, 0.0], [0.0, 0.0, 47.65]], "sites_fractional": [["Ga", 0.9996, 0.5004, 0.5873], ["Ga", 0.1657, 0.833, 0.5898], ["Ga", 0.0012, 0.9992, 0.5875], ["Ga", 0.1662, 0.3342, 0.5908], ["Ga", 0.3364, 0.6686, 0.5898], ["Ga", 0.3351, 0.165, 0.59], ["Ga", 0.4968, 0.4971, 0.5866], ["Ga", 0.6655, 0.8343, 0.5886], ["Ga", 0.4969, 0.9975, 0.5878], ["Ga", 0.6664, 0.3334, 0.5897], ["Ga", 0.8325, 0.665, 0.5875], ["Ga", 0.8331, 0.1666, 0.5864], ["N", 0.1684, 0.6681, 0.5758], ["N", 0.3301, 0.9983, 0.5751], ["N", 0.1684, 0.1686, 0.5765], ["N", 0.3294, 0.4996, 0.5755], ["N", 0.5007, 0.8324, 0.5748], ["N", 0.499, 0.3306, 0.5752], ["N", 0.6666, 0.6676, 0.575], ["N", 0.8334, 0.9984, 0.5747], ["N", 0.6649, 0.1655, 0.5755], ["N", 0.834, 0.5004, 0.5748], ["N", 0.0003, 0.8321, 0.5751], ["N", 0.0015, 0.3344, 0.5751], ["Ga", 0.1675, 0.6676, 0.5347], ["Ga", 0.3325, 0.9999, 0.5345], ["Ga", 0.1677, 0.1679, 0.535], ["Ga", 0.3319, 0.5, 0.5346], ["Ga", 0.5, 0.833, 0.5342], ["Ga", 0.4998, 0.3323, 0.5345], ["Ga", 0.6669, 0.6673, 0.5341], ["Ga", 0.8331, 0.9993, 0.534], ["Ga", 0.666, 0.1668, 0.5344], ["Ga", 0.8332, 0.4998, 0.5341], ["Ga", 0.0006, 0.8331, 0.5342], ["Ga", 0.0012, 0.3339, 0.5342], ["N", 0.0, 0.5, 0.5209], ["N", 0.1667, 0.8333, 0.5209], ["N", 0.0, 0.0, 0.5209], ["N", 0.1667, 0.3333, 0.5209], ["N", 0.3333, 0.6667, 0.5209], ["N", 0.3333, 0.1667, 0.5209], ["N", 0.5, 0.5, 0.5209], ["N", 0.6667, 0.8333, 0.5209], ["N", 0.5, 0.0, 0.5209], ["N", 0.6667, 0.3333, 0.5209], ["N", 0.8333, 0.6667, 0.5209], ["N", 0.8333, 0.1667, 0.5209], ["Ga", 0.0, 0.5, 0.4798], ["Ga", 0.1667, 0.8333, 0.4798], ["Ga", 0.0, 0.0, 0.4798], ["Ga", 0.1667, 0.3333, 0.4798], ["Ga", 0.3333, 0.6667, 0.4798], ["Ga", 0.3333, 0.1667, 0.4798], ["Ga", 0.5, 0.5, 0.4798], ["Ga", 0.6667, 0.8333, 0.4798], ["Ga", 0.5, 0.0, 0.4798], ["Ga", 0.6667, 0.3333, 0.4798], ["Ga", 0.8333, 0.6667, 0.4798], ["Ga", 0.8333, 0.1667, 0.4798], ["N", 0.1667, 0.6667, 0.4664], ["N", 0.3333, 1.0, 0.4664], ["N", 0.1667, 0.1667, 0.4664], ["N", 0.3333, 0.5, 0.4664], ["N", 0.5, 0.8333, 0.4664], ["N", 0.5, 0.3333, 0.4664], ["N", 0.6667, 0.6667, 0.4664], ["N", 0.8333, 1.0, 0.4664], ["N", 0.6667, 0.1667, 0.4664], ["N", 0.8333, 0.5, 0.4664], ["N", 0.0, 0.8333, 0.4664], ["N", 1.0, 0.3333, 0.4664], ["Ga", 0.1667, 0.6667, 0.4253], ["Ga", 0.3333, 1.0, 0.4253], ["Ga", 0.1667, 0.1667, 0.4253], ["Ga", 0.3333, 0.5, 0.4253], ["Ga", 0.5, 0.8333, 0.4253], ["Ga", 0.5, 0.3333, 0.4253], ["Ga", 0.6667, 0.6667, 0.4253], ["Ga", 0.8333, 1.0, 0.4253], ["Ga", 0.6667, 0.1667, 0.4253], ["Ga", 0.8333, 0.5, 0.4253], ["Ga", 0.0, 0.8333, 0.4253], ["Ga", 1.0, 0.3333, 0.4253], ["N", 0.0, 0.5, 0.4119], ["N", 0.1667, 0.8333, 0.4119], ["N", 0.0, 0.0, 0.4119], ["N", 0.1667, 0.3333, 0.4119], ["N", 0.3333, 0.6667, 0.4119], ["N", 0.3333, 0.1667, 0.4119], ["N", 0.5, 0.5, 0.4119], ["N", 0.6667, 0.8333, 0.4119], ["N", 0.5, 0.0, 0.4119], ["N", 0.6667, 0.3333, 0.4119], ["N", 0.8333, 0.6667, 0.4119], ["N", 0.8333, 0.1667, 0.4119], ["Ga", 0.0, 0.5, 0.3708], ["Ga", 0.1667, 0.8333, 0.3708], ["Ga", 0.0, 0.0, 0.3708], ["Ga", 0.1667, 0.3333, 0.3708], ["Ga", 0.3333, 0.6667, 0.3708], ["Ga", 0.3333, 0.1667, 0.3708], ["Ga", 0.5, 0.5, 0.3708], ["Ga", 0.6667, 0.8333, 0.3708], ["Ga", 0.5, 0.0, 0.3708], ["Ga", 0.6667, 0.3333, 0.3708], ["Ga", 0.8333, 0.6667, 0.3708], ["Ga", 0.8333, 0.1667, 0.3708], ["N", 0.1667, 0.6667, 0.3574], ["N", 0.3333, 1.0, 0.3574], ["N", 0.1667, 0.1667, 0.3574], ["N", 0.3333, 0.5, 0.3574], ["N", 0.5, 0.8333, 0.3574], ["N", 0.5, 0.3333, 0.3574], ["N", 0.6667, 0.6667, 0.3574], ["N", 0.8333, 1.0, 0.3574], ["N", 0.6667, 0.1667, 0.3574], ["N", 0.8333, 0.5, 0.3574], ["N", 0.0, 0.8333, 0.3574], ["N", 1.0, 0.3333, 0.3574], ["H", 0.3333, 1.0, 0.336], ["H", 0.1667, 0.1667, 0.336], ["H", 0.3333, 0.5, 0.336], ["H", 0.5, 0.8333, 0.336], ["H", 0.6667, 0.6667, 0.336], ["H", 0.6667, 0.1667, 0.336], ["H", 0.8333, 0.5, 0.336], ["H", 0.0, 0.8333, 0.336], ["H", 1.0, 0.3333, 0.336], ["Ga", 0.9956, 0.4987, 0.0004], ["Ga", 0.1661, 0.829, 0.9983], ["Ga", 0.0081, 0.9986, 0.0006], ["Ga", 0.1667, 0.3314, 0.0006], ["Ga", 0.3323, 0.6694, 0.0009], ["Ga", 0.3317, 0.1681, 0.9949], ["Ga", 0.5011, 0.5026, 0.0038], ["Ga", 0.6648, 0.8361, 0.0008], ["Ga", 0.5004, 0.0038, 0.0005], ["Ga", 0.6723, 0.3331, 0.9975], ["Ga", 0.8302, 0.6655, 0.002], ["Ga", 0.8385, 0.1654, 0.0016], ["N", 0.1643, 0.6653, 0.0138], ["N", 0.3309, 0.0017, 0.0118], ["N", 0.1723, 0.1668, 0.0141], ["N", 0.3345, 0.5026, 0.0132], ["N", 0.4985, 0.8365, 0.0142], ["N", 0.5014, 0.3333, 0.0109], ["N", 0.6639, 0.6694, 0.0146], ["N", 0.8379, 0.9974, 0.0135], ["N", 0.67, 0.1673, 0.0134], ["N", 0.8292, 0.4981, 0.0145], ["N", 0.0012, 0.8296, 0.0135], ["N", 0.0024, 0.3355, 0.0144], ["Ga", 0.1657, 0.6668, 0.0544], ["Ga", 0.3322, 0.0004, 0.0533], ["Ga", 0.1682, 0.1665, 0.0542], ["Ga", 0.3325, 0.5003, 0.0547], ["Ga", 0.4997, 0.8342, 0.0547], ["Ga", 0.4999, 0.3314, 0.0535], ["Ga", 0.6669, 0.6677, 0.0553], ["Ga", 0.8345, 0.9999, 0.0544], ["Ga", 0.6672, 0.1671, 0.0542], ["Ga", 0.8325, 0.499, 0.0546], ["Ga", 0.001, 0.8332, 0.0543], ["Ga", 0.0006, 0.3342, 0.0547], ["N", 0.0, 0.5, 0.0679], ["N", 0.1667, 0.8333, 0.0679], ["N", 0.0, 0.0, 0.0679], ["N", 0.1667, 0.3333, 0.0679], ["N", 0.3333, 0.6667, 0.0679], ["N", 0.3333, 0.1667, 0.0679], ["N", 0.5, 0.5, 0.0679], ["N", 0.6667, 0.8333, 0.0679], ["N", 0.5, 0.0, 0.0679], ["N", 0.6667, 0.3333, 0.0679], ["N", 0.8333, 0.6667, 0.0679], ["N", 0.8333, 0.1667, 0.0679], ["Ga", 0.0, 0.5, 0.109], ["Ga", 0.1667, 0.8333, 0.109], ["Ga", 0.0, 0.0, 0.109], ["Ga", 0.1667, 0.3333, 0.109], ["Ga", 0.3333, 0.6667, 0.109], ["Ga", 0.3333, 0.1667, 0.109], ["Ga", 0.5, 0.5, 0.109], ["Ga", 0.6667, 0.8333, 0.109], ["Ga", 0.5, 0.0, 0.109], ["Ga", 0.6667, 0.3333, 0.109], ["Ga", 0.8333, 0.6667, 0.109], ["Ga", 0.8333, 0.1667, 0.109], ["N", 0.1667, 0.6667, 0.1224], ["N", 0.3333, 1.0, 0.1224], ["N", 0.1667, 0.1667, 0.1224], ["N", 0.3333, 0.5, 0.1224], ["N", 0.5, 0.8333, 0.1224], ["N", 0.5, 0.3333, 0.1224], ["N", 0.6667, 0.6667, 0.1224], ["N", 0.8333, 1.0, 0.1224], ["N", 0.6667, 0.1667, 0.1224], ["N", 0.8333, 0.5, 0.1224], ["N", 0.0, 0.8333, 0.1224], ["N", 1.0, 0.3333, 0.1224], ["Ga", 0.1667, 0.6667, 0.1635], ["Ga", 0.3333, 1.0, 0.1635], ["Ga", 0.1667, 0.1667, 0.1635], ["Ga", 0.3333, 0.5, 0.1635], ["Ga", 0.5, 0.8333, 0.1635], ["Ga", 0.5, 0.3333, 0.1635], ["Ga", 0.6667, 0.6667, 0.1635], ["Ga", 0.8333, 1.0, 0.1635], ["Ga", 0.6667, 0.1667, 0.1635], ["Ga", 0.8333, 0.5, 0.1635], ["Ga", 0.0, 0.8333, 0.1635], ["Ga", 1.0, 0.3333, 0.1635], ["N", 0.0, 0.5, 0.1769], ["N", 0.1667, 0.8333, 0.1769], ["N", 0.0, 0.0, 0.1769], ["N", 0.1667, 0.3333, 0.1769], ["N", 0.3333, 0.6667, 0.1769], ["N", 0.3333, 0.1667, 0.1769], ["N", 0.5, 0.5, 0.1769], ["N", 0.6667, 0.8333, 0.1769], ["N", 0.5, 0.0, 0.1769], ["N", 0.6667, 0.3333, 0.1769], ["N", 0.8333, 0.6667, 0.1769], ["N", 0.8333, 0.1667, 0.1769], ["Ga", 0.0, 0.5, 0.218], ["Ga", 0.1667, 0.8333, 0.218], ["Ga", 0.0, 0.0, 0.218], ["Ga", 0.1667, 0.3333, 0.218], ["Ga", 0.3333, 0.6667, 0.218], ["Ga", 0.3333, 0.1667, 0.218], ["Ga", 0.5, 0.5, 0.218], ["Ga", 0.6667, 0.8333, 0.218], ["Ga", 0.5, 0.0, 0.218], ["Ga", 0.6667, 0.3333, 0.218], ["Ga", 0.8333, 0.6667, 0.218], ["Ga", 0.8333, 0.1667, 0.218], ["N", 0.1667, 0.6667, 0.2315], ["N", 0.3333, 1.0, 0.2315], ["N", 0.1667, 0.1667, 0.2315], ["N", 0.3333, 0.5, 0.2315], ["N", 0.5, 0.8333, 0.2315], ["N", 0.5, 0.3333, 0.2315], ["N", 0.6667, 0.6667, 0.2315], ["N", 0.8333, 1.0, 0.2315], ["N", 0.6667, 0.1667, 0.2315], ["N", 0.8333, 0.5, 0.2315], ["N", 0.0, 0.8333, 0.2315], ["N", 1.0, 0.3333, 0.2315], ["H", 0.3333, 1.0, 0.2529], ["H", 0.1667, 0.1667, 0.2529], ["H", 0.3333, 0.5, 0.2529], ["H", 0.5, 0.8333, 0.2529], ["H", 0.6667, 0.6667, 0.2529], ["H", 0.6667, 0.1667, 0.2529], ["H", 0.8333, 0.5, 0.2529], ["H", 0.0, 0.8333, 0.2529], ["H", 1.0, 0.3333, 0.2529], ["Ga", 0.5536, 0.3529, 0.7189], ["Ga", 0.3946, 0.1725, 0.7699], ["Ga", 0.7569, 0.6917, 0.8493], ["O", 0.2667, 0.7933, 0.7296], ["N", 0.1535, 0.8251, 0.6312], ["O", 0.7816, 0.2736, 0.7787], ["N", 0.7103, 0.4796, 0.7403], ["O", 0.2457, 0.2093, 0.7557], ["O", 0.0002, 0.019, 0.7244], ["O", 0.5059, 0.0118, 0.9612], ["N", 0.173, 0.5572, 0.911], ["O", 0.4987, 0.5079, 0.6246], ["N", 0.6831, 0.0787, 0.7224], ["Ga", 0.1831, 0.9809, 0.9412], ["Ga", 0.8091, 0.1689, 0.7534], ["Ga", 0.499, 0.4269, 0.8125], ["Ga", 0.8582, 0.3124, 0.9447], ["N", 0.3307, 0.334, 0.8335], ["O", 0.9805, 0.7726, 0.7357], ["O", 0.1781, 0.7465, 0.865], ["Ga", 0.0975, 0.8585, 0.8692], ["N", 0.9101, 0.3302, 0.6772], ["Ga", 0.5455, 0.6395, 0.7001], ["La", 0.4013, 0.7986, 0.8626], ["Ga", 0.3239, 0.3185, 0.9316], ["O", 0.4346, 0.5115, 0.938], ["O", 0.6154, 0.5038, 0.8454], ["O", 0.4641, 0.9686, 0.6255], ["Ga", 0.0741, 0.157, 0.696], ["O", 0.2119, 0.1261, 0.6824], ["O", 0.3393, 0.6893, 0.6287], ["O", 0.8703, 0.1714, 0.9634], ["O", 0.5387, 0.1309, 0.9052], ["N", 0.4621, 0.4656, 0.721], ["Ga", 0.0494, 0.0612, 0.8976], ["Ga", 0.8397, 0.001, 0.6409], ["Ga", 0.7946, 0.1401, 0.6888], ["La", 0.3529, 0.3361, 0.6606], ["O", 0.389, 0.5544, 0.8781], ["O", 0.6892, 0.3546, 0.6268], ["O", 0.2866, 0.9792, 0.7715], ["Ga", 0.3292, 0.9943, 0.6451], ["N", 0.1586, 0.975, 0.902], ["O", 0.6376, 0.8308, 0.9631], ["N", 0.4859, 0.8178, 0.7701], ["O", 0.864, 0.1648, 0.6245], ["Ga", 0.6532, 0.6623, 0.6391], ["O", 0.7888, 0.6485, 0.9648], ["N", 0.6671, 0.8386, 0.6303], ["O", 0.7678, 0.9928, 0.7676], ["O", 0.4546, 0.1693, 0.7321], ["Ga", 0.815, 0.9363, 0.7998], ["Ga", 0.6248, 0.8863, 0.7426], ["O", 0.4799, 0.7863, 0.9125], ["N", 0.5571, 0.5807, 0.7873], ["O", 0.1821, 0.0089, 0.8424], ["O", 0.983, 0.9759, 0.6266], ["O", 0.718, 0.8221, 0.8308], ["O", 0.8914, 0.0043, 0.9204], ["O", 0.3427, 0.6218, 0.8231], ["O", 0.1853, 0.7024, 0.7879], ["N", 0.9344, 0.7211, 0.8498], ["Ga", 0.424, 0.6393, 0.7872], ["O", 0.8264, 0.6744, 0.6272], ["O", 0.6359, 0.0399, 0.6675], ["N", 0.8947, 0.5629, 0.7862], ["O", 0.4512, 0.34, 0.8996], ["O", 0.7201, 0.2904, 0.8565], ["La", 0.7528, 0.7718, 0.9275], ["Ga", 0.0756, 0.3645, 0.8979], ["Ga", 0.5264, 0.5023, 0.8797], ["La", 0.6479, 0.1393, 0.8199], ["O", 0.1603, 0.8162, 0.9585], ["O", 0.1604, 0.3374, 0.6304], ["Ga", 0.5375, 0.0939, 0.6975], ["La", 0.3962, 0.1587, 0.8659], ["Ga", 0.3276, 0.8305, 0.7666], ["O", 0.1711, 0.3091, 0.9635], ["O", 0.4434, 0.0041, 0.8414], ["N", 0.5359, 0.2881, 0.7951], ["N", 0.6908, 0.3253, 0.9571], ["Ga", 0.1705, 0.6632, 0.6418], ["O", 0.6718, 0.688, 0.8841], ["O", 0.3256, 0.6972, 0.9627], ["N", 0.6839, 0.7593, 0.7266], ["O", 0.3395, 0.1532, 0.6288], ["O", 0.0012, 0.2412, 0.7576], ["O", 0.158, 0.6196, 0.6797], ["O", 0.5809, 0.2797, 0.6854], ["Ga", 0.7165, 0.4054, 0.7787], ["N", 0.1431, 0.2457, 0.9118], ["O", 0.0147, 0.5002, 0.627], ["Ga", 0.3191, 0.7715, 0.6954], ["Ga", 0.0166, 0.1535, 0.9457], ["O", 0.6586, 0.0087, 0.8714], ["Ga", 0.2826, 0.466, 0.846], ["Ga", 0.5235, 0.8667, 0.6488], ["O", 0.0414, 0.0039, 0.9623], ["Ga", 0.4945, 0.8506, 0.9477], ["N", 0.9971, 0.9787, 0.7907], ["Ga", 0.8724, 0.8263, 0.715], ["Ga", 0.0621, 0.4419, 0.7025], ["O", 0.0946, 0.3839, 0.8572], ["Ga", 0.9966, 0.3297, 0.6431], ["O", 0.9569, 0.0144, 0.8645], ["Ga", 0.5197, 0.1766, 0.9411], ["O", 0.4659, 0.742, 0.6831], ["La", 0.9407, 0.5286, 0.8732], ["N", 0.345, 0.1656, 0.9534], ["N", 0.9763, 0.5021, 0.9609], ["O", 0.6246, 0.5788, 0.6732], ["Ga", 0.1469, 0.6337, 0.9439], ["O", 0.9348, 0.7974, 0.6804], ["La", 0.0996, 0.1555, 0.8281], ["Ga", 0.7107, 0.1836, 0.888], ["N", 0.3593, 0.9533, 0.6822], ["La", 0.2072, 0.9705, 0.7208], ["La", 0.7837, 0.4631, 0.6638], ["Ga", 0.9928, 0.8302, 0.6447], ["Ga", 0.7859, 0.9801, 0.8553], ["Ga", 0.3562, 0.5918, 0.9162], ["N", 0.881, 0.3025, 0.9062], ["O", 0.2705, 0.4986, 0.7646], ["La", 0.0574, 0.4663, 0.7834], ["Ga", 0.6173, 0.584, 0.7513], ["O", 0.8404, 0.0928, 0.8222], ["N", 0.1686, 0.3499, 0.7034], ["Ga", 0.8201, 0.5225, 0.9458], ["O", 0.0008, 0.4925, 0.7336], ["La", 0.0594, 0.8026, 0.8044], ["Ga", 0.0441, 0.0995, 0.7606], ["Ga", 0.9123, 0.5903, 0.746], ["O", 0.9015, 0.0599, 0.6768], ["O", 0.8528, 0.5919, 0.9108], ["Ga", 0.2795, 0.3851, 0.7374]]}, "definitions": "The barrier for holes is the channel's valence edge less the insulator's, and that for electrons is the insulator's conduction edge less the channel's. By our own rule, the glass's valence edge passes over one filled level for every 20 anions, which in oxides usually puts it 0.2 to 0.7 eV under the highest, and with nitrogen can put it further. Its conduction edge passes over up to as many empty levels that are spread over fewer than ten atoms.", "run_times": ["r²SCAN and HSE06 on the channel's crystal (4 atoms): 11 s on 16 vCPUs (Intel Xeon).", "melt, quench and vibrations of the glass with PET-MAD, 6 runs (115 atoms): 2,557 to 3,181 s each on 4 vCPUs (AMD EPYC).", "r²SCAN relaxation of the glass in the DFT code, 6 runs (115 atoms): 214 to 681 s each on 16 vCPUs (Intel Xeon).", "levels of the glass in the DFT code, once with HSE06 and twice with dielectric-dependent PBE0, 6 runs (115 atoms): 589 to 1,550 s each on 16 vCPUs (Intel Xeon).", "melt and quench of the insulator on the channel with PET-MAD, 10 runs (303 atoms): 1,294 to 3,641 s each on 16 vCPUs (AMD EPYC).", "r²SCAN relaxation of the stack in the DFT code, 10 runs (393 atoms): 434 to 1,323 s each on 16 vCPUs (Intel Xeon)."]}